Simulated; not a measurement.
{"formula": "BaAgSeF", "space_group": "P4/nmm", "property": "point defect", "of": {"defect": "Se vacancy"}, "method": {"name": "HSE06 supercell at one k-point, with the atoms held where r²SCAN left them after a search in PBEsol, and corrected for its size", "program": "VASP 6.6.1, with our DFT code for the band gap and the permittivities, and pydefect 0.10.1 for the correction", "known_error": "Seven anion vacancies' levels were 0.5 eV from measured ones on average."}, "notes": ["Charges from +2 to −4 were calculated, in a supercell of 48 atoms whose images lie 9.7 Å apart. There, at one mean-value k-point, away from Γ, VASP relaxed 20 defect structures with PBEsol, and then, with r²SCAN, the best at each charge that the defect held. A relaxation stops, often at its first step in the second functional, once it is predicted to gain under 4 meV more in the first or 8 meV in the second, and that gain is counted. One that runs out of steps may have up to 50 meV left. The size correction (after Kumagai and Oba) uses a static permittivity of 12.7 to 14.8 by axis.", "The remaining notes are on the crystal's structure and ground state.", "r²SCAN puts Cu's and Ag's filled d levels too high, so such a compound's gap is typically 0.6 to 1.1 eV too narrow, and can close."], "caution": "Some of these results are doubtful; see the notes after them.", "values": {"host_band_gap_eV": 2.27, "stable_charges": [2, 1, 0], "transition_levels": [{"charges": "+2/+1", "above_valence_band_eV": 0.76, "below_conduction_band_eV": 1.51}, {"charges": "+1/0", "above_valence_band_eV": 0.8, "below_conduction_band_eV": 1.47}]}, "structure": {"origin_choice": 2, "cell": {"a": 4.354, "c": 9.489}, "sites": [["Ag", "2a", 0.75, 0.25, 0], ["Ba", "2c", 0.25, 0.25, 0.3411], ["Se", "2c", 0.25, 0.25, 0.8185], ["F", "2b", 0.75, 0.25, 0.5]], "relaxed_in": "r²SCAN", "starting_structure": "a calculated one from the Materials Project"}, "ground_state": {"method": "r²SCAN", "program": "our DFT code", "energy_above_hull_meV_per_atom": 0, "magnetic_order": "none"}, "notes_on_the_results": {"notes": ["VASP then ran HSE06 on four of the defect's structures and on the perfect cell, with the atoms held. Those are the states that were stable in r²SCAN or might become so, and the hybrid hasn't tested any other charge. The valence-band top is the perfect cell's highest level, moved by r²SCAN's step from its k-point to the true top, and the gap of 2.3 eV is HSE06's by our DFT code.", "As the Fermi level rises through the gap, the defect's charge goes from +2 to +1, then 0. (+2/+1) lies 0.76 eV above the valence-band top and 1.51 eV below the conduction-band bottom. (+1/0) lies 0.80 eV above the valence-band top and 1.47 eV below the conduction-band bottom. No negative state was found to be stable in the gap (though the crossing (0/−1) lies only 0.42 eV inside the conduction band).", "Counting from the valence-band top, the study from r²SCAN's energies, in the same gap, has (+2/+1) at 0.66 eV; (+1/0) at 0.68 eV.", "At a charge of +2, its 4 nearest Ag (at first 2.78 Å away) move about 0.4 Å outwards. At a charge of +1, with one unpaired electron, its 4 nearest Ag (at first 2.78 Å away) move about 0.1 Å inwards. At a charge of 0, its 4 nearest Ag (at first 2.78 Å away) move about 0.3 Å inwards.", "The charge +1 is stable by only 0.02 eV, which is within this method's error, so it may not be stable at all."]}, "run_times": {"this_property": ["Our DFT code, r²SCAN single point (8 atoms, 64 k-points): 11 s on 4 vCPUs (AMD EPYC).", "Our DFT code, HSE06 single point (8 atoms, 64 k-points): 13 s on 16 vCPUs (AMD EPYC).", "Our DFT code, r²SCAN single point with band energies (8 atoms, 147 k-points, bands at 4 k-points): 11 s on 4 vCPUs (AMD EPYC).", "Our DFT code, r²SCAN DFPT Γ-point phonons, permittivity and Born charges with their ground state (8 atoms, 72 k-points, further k-points of its own for the field's response): 31 s on 16 vCPUs (AMD EPYC).", "pydefect, finite-size charge corrections, 26 runs: 2 to 4 s each on 4 vCPUs, summing to 69 s.", "Its runs, timed or not, include those on the perfect crystal, and the semilocal search for the defect's structures."]}}